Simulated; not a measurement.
{"formula": "ScPdIn5", "space_group": "P4/mmm", "property": "optical response and colour of a metal", "method": {"name": "r²SCAN", "program": "dft", "known_error": "In our tests on 21 metals, its reflectance near 633 nm missed the measured one by 4 percentage points in the median, but by 19 to 28 in copper, TiN and AuAl₂, and in an earlier test by 38 in VN."}, "notes": ["The spectrum is that of independent particles, without local fields or spin–orbit coupling. The free electrons' damping isn't calculated, but taken as 0.1 eV. The transitions between bands are smeared by 0.1 eV, and their lifetimes, which would smooth peaks and dips, are left out.", "A reflectance is a flat surface's at normal incidence, and the colour is that of its mirror reflection in daylight. They and ε are means over polarisations. The film is free-standing and has that mean ε, and the sunlight is AM1.5G. The sphere is far smaller than the wavelength, and a value for a range is a mean over photon energy. The dip is the lowest clear local minimum from 390 to 750 nm, and its place is only rough.", "The lowest plasmon is taken as the first energy at which ε₁ rises through zero with an ε₂ under 2, or under 5 if that zero is sharp. The strongest peak of energy loss can lie far higher. Over 8 eV ε₁ often grazes zero, so the plasmon can be many eV wide, and another zero could have counted. Its energy hasn't been tested against measurement."], "values": {"unscreened_plasma_energy_of_free_electrons_eV": 5.4, "least_unscreened_plasma_energy_over_polarisations_eV": 3.92, "polarisation_of_plasmon_and_onset": "across c", "lowest_plasmon_eV": 11.85, "interband_onset_eV": null, "reflectance_percent": {"450 nm": 56, "550 nm": 66, "633 nm": 66, "650 nm": 65}, "permittivity_at_633_nm": {"ε1": -9.8, "ε2": 31}, "dip_in_reflectance": {"wavelength_nm": 440, "reflectance_percent": 55}, "interband_ε2": {"0.5 eV": 42, "0.75 eV": 31, "1 eV": 32, "1.25 eV": 32, "1.5 eV": 35, "2 eV": 29, "3 eV": 18, "5 eV": 4.8}, "plasmonic_quality_−ε1/ε2_at_633_nm": 0.32, "colour_CIELAB": {"L*": 85, "a*": -2, "b*": 8, "C*": 8}, "sunlight_absorbed_by_an_opaque_piece_percent": 34, "daylight_through_a_10_nm_film_percent": 17, "width_of_hyperbolic_range_eV": 0.0, "absorption_of_a_small_sphere_in_water_um2_per_um3": {"400 to 700 nm": 13, "700 to 1350 nm": 4.1}, "mean_interband_ε2_from_800_to_2500_nm": 33}, "structure": {"cell": {"a": 4.644, "c": 7.24}, "sites": [["Sc", "1a", 0, 0, 0], ["Pd", "1b", 0, 0, 0.5], ["In", "1c", 0.5, 0.5, 0], ["In", "4i", 0, 0.5, 0.2898]], "relaxed_in": "r²SCAN", "starting_structure": "a calculated one from the Alexandria database"}, "ground_state": {"method": "r²SCAN", "program": "dft", "energy_above_hull_meV_per_atom": 14, "magnetic_order": "none"}, "notes_on_the_results": {"notes": ["The free electrons' plasma energy is 5.40 eV (6.0 across c and 3.9 along c). The plasmon is given for light polarised across c, where the crystal conducts best. With the transitions between bands, the lowest plasmon lies at 11.85 eV, where that polarisation's ε₁ rises through zero and ε₂, with the free electrons' part, is 0.46.", "For light polarised across c, the ε₂ of the transitions between bands is already over 1 at 0.3 eV, the lowest energy that is looked at, so no onset is given. A clear window, in which it stays under 1 just above the plasmon, is looked for only where the plasmon lies under 5 eV.", "At 633 nm, depending on the polarisation, it reflects 63% across c and 71% along c, a contrast of 8 points.", "The absorption of a small sphere of it in water has no strong, clear peak between 0.5 and 5 eV, but rises to 95 μm² per μm³ by 5 eV. The sphere's plasmon needs ε₁ near −3.5 and a small ε₂.", "From 0.64 eV to 1.67 eV, ε₁ is negative for one polarisation and positive for another. But to count as hyperbolic it has to be larger in size than ε₂ in both, and no such range is 0.05 eV wide. Within that stretch it comes nearest at 0.84 eV, where ε is −34 + 36i across c and 20 + 39i along c."]}, "run_times": {"this_property": ["r²SCAN single point with independent-particle optics (7 atoms, 384 k-points, 55 empty bands): 8.0 min on 4 vCPUs (AMD EPYC)."]}}